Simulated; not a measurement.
{"material": "amorphous Al₅₀Nb₃₅Ti₁₅ oxide", "nominal_atomic_percent": {"Al": 17.09, "Nb": 11.97, "O": 65.81, "Ti": 5.13}, "how_its_cells_were_made": "The learned potential PET-MAD-S 1.6 cooled 6 melts of about 100 atoms (starting temperature 3300 to 3900 K) at 73 to 86 K/ps, with its pressure corrected to DFT's, to 45% of their starting temperature, and then to 300 K in a few ps. VASP, in r²SCAN+rVV10 without spin, then relaxed each glass's atoms and volume at 0 K. Springs kept the hot anions from pairing. So fast a quench leaves more disorder than a real glass has, and the composition may really crystallise or unmix.", "cell": "Number 4 of 6. One cell's values scatter about the glass's.", "atoms_in_the_cell": {"Al": 16, "Nb": 12, "O": 64, "Ti": 5}, "structure": {"method": "A learned potential's quench, last relaxed in r²SCAN+rVV10 by our DFT code.", "cubic_cell_side_angstrom": 10.488, "positions_angstrom": {"Al": [[6.42, 7.0, 4.9], [8.49, 5.53, 9.63], [2.37, 9.52, 8.47], [5.22, 3.02, 8.67], [10.44, 5.96, 7.65], [9.07, 7.97, 3.52], [6.15, 6.59, 7.45], [10.33, 10.42, 8.2], [2.94, 1.77, 0.19], [7.61, 2.37, 2.18], [2.51, 4.03, 8.7], [8.07, 9.28, 6.35], [1.53, 1.09, 6.1], [7.7, 4.47, 6.76], [9.99, 2.98, 7.57], [7.26, 10.36, 3.64]], "Nb": [[5.24, 5.79, 0.33], [3.3, 7.11, 3.27], [8.0, 5.48, 2.35], [6.38, 1.79, 5.96], [1.41, 10.26, 3.12], [7.25, 8.54, 0.67], [0.66, 5.53, 4.53], [3.28, 6.76, 8.18], [4.18, 2.51, 2.92], [10.21, 2.64, 10.29], [3.6, 3.8, 5.68], [10.39, 8.32, 0.25]], "O": [[1.68, 5.72, 2.92], [6.89, 7.95, 6.43], [5.88, 2.14, 2.21], [2.8, 2.2, 5.74], [9.15, 3.87, 9.1], [6.03, 0.38, 4.73], [6.58, 5.51, 5.81], [6.17, 5.18, 1.95], [4.86, 7.27, 4.17], [5.24, 2.87, 4.85], [3.52, 2.64, 9.28], [8.25, 9.24, 4.56], [0.88, 4.11, 0.45], [9.8, 6.67, 9.13], [9.78, 9.38, 6.86], [1.07, 6.91, 0.66], [7.38, 7.14, 3.44], [3.0, 1.03, 3.11], [8.13, 3.8, 3.14], [3.19, 5.35, 9.9], [4.97, 1.52, 7.18], [3.63, 4.19, 3.76], [0.1, 3.8, 4.03], [5.64, 4.27, 9.94], [3.74, 6.06, 1.66], [9.63, 1.47, 8.66], [1.69, 5.68, 8.02], [7.21, 6.62, 0.13], [6.03, 1.61, 9.51], [4.42, 6.82, 6.75], [10.48, 6.84, 6.06], [8.83, 2.18, 0.95], [1.19, 1.52, 0.19], [3.94, 4.33, 7.54], [7.51, 5.69, 8.13], [2.1, 7.16, 4.83], [2.85, 8.76, 2.74], [5.18, 6.79, 9.02], [1.52, 0.37, 7.66], [0.72, 9.36, 9.34], [1.03, 3.18, 8.39], [9.01, 7.9, 1.69], [0.6, 9.6, 1.5], [5.28, 7.98, 1.01], [8.09, 2.82, 5.7], [1.96, 4.71, 5.7], [7.27, 0.2, 7.1], [2.16, 8.22, 7.26], [4.1, 9.98, 8.54], [6.22, 9.43, 9.75], [0.28, 1.14, 3.57], [8.23, 1.32, 3.47], [9.59, 4.59, 6.76], [0.2, 8.7, 3.94], [1.79, 10.11, 5.14], [3.65, 0.18, 0.56], [7.06, 9.79, 2.03], [9.55, 6.19, 3.64], [6.53, 3.3, 7.44], [8.94, 5.07, 0.86], [8.71, 9.05, 9.99], [10.45, 1.94, 6.07], [3.33, 3.07, 1.38], [2.99, 8.13, 9.63]], "Ti": [[1.0, 8.43, 5.71], [9.54, 2.4, 4.44], [1.98, 5.38, 0.99], [5.84, 0.29, 8.43], [4.37, 9.19, 10.38]]}}, "density": {"method": "The volume that VASP's r²SCAN+rVV10 gave after the learned potential's quench.", "known_error": "It was 4% from the measured density (root mean square) in 45 oxide glasses and dense films.", "g_per_cm3": 4.04}, "thermal_conductivity": {"method": "Calculated by the harmonic theory of Allen and Feldman, in r²SCAN+rVV10 without spin, by our plane-wave PAW DFT code. That relaxed the cell's atoms again at its volume, to 0.003 eV/Å, and found its force constants by perturbation theory, at 500 eV and Γ. They were interpolated to 4×4×4 wavevectors, with the long-ranged forces of the Born charges. A mode's diffusivity sums its couplings to the others by the heat flux, and we gave that sum's delta function a Gaussian's standard deviation of 1.3 meV, which is four spacings of the lower half of the modes. The modes have Bose–Einstein statistics, and the structure is frozen at every temperature. Anharmonicity, the long free paths of sound waves, any electrons' heat and a film's interfaces are left out.", "known_error": "It usually reads low, and it failed its check on films. For about 55 bulk oxide glasses at room temperature, it gave a median 0.8 of the measured value, and 0.65 to 1.1 for eight in ten. About a quarter of those were measured as diffusivities, which we multiplied by our own heat capacities. For 19 oxide and nitride films the median was 0.8 too, but that range was 0.5 to 1.6, and it predicted the changes between one laboratory's films no better than assuming none. In–Zn and In–Ga–Zn oxides read 0.45 to 0.75, and no oxide of Hf or Zr could be checked. Other temperatures are nearly unchecked, and the cold values can be much lower still, as Si₃N₄'s was at 100 K.", "cautions": ["Some of these results are doubtful; see the notes after them."], "at_300_k_w_per_m_k": 1.11, "along_x_y_and_z_at_300_k_w_per_m_k": [1.2, 1.09, 1.05], "by_temperature_w_per_m_k": {"100 K": 0.496, "150 K": 0.725, "200 K": 0.895, "250 K": 1.02, "300 K": 1.11, "400 K": 1.23, "500 K": 1.3, "600 K": 1.34}, "notes_on_the_results": {"cautions": ["In this cell, some interpolated modes away from Γ are imaginary, and are left out."]}}, "dielectric_response": {"method": "Perturbation theory in r²SCAN+rVV10 by our DFT code, on a shifted 2×2×2 mesh, with the ions' part from the harmonic modes at Γ. One soft mode can dominate that part in a cell.", "known_error": "These weren't themselves checked against measurements. In 356 oxide cells both constants were a median 2% above those of a method in VASP, whose static constant erred by about 25% against measured oxides. That one was 1.6 to 1.8 times too high for five of nine films with much La or Zr, and only 0.4 to 0.6 of the four highest measured constants, those of Nb₂O₅, SrTa₂O₆, LaLuO₃ and a bismuth borate.", "electronic_dielectric_constant": 4.19, "static_dielectric_constant": 22.2, "mean_born_charges_e": {"Al": 3.14, "Nb": 5.94, "O": -2.29, "Ti": 4.95}}, "run_times": ["r²SCAN+rVV10 relaxation, perturbation theory with a field and Allen–Feldman sums in our DFT code (97 atoms): 478 s on 16 vCPUs (AMD EPYC)."]}